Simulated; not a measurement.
{"material": "ZrO2, as a (001) film at +2% biaxial strain", "wanted": "its permittivity, stiffness and piezoelectric constants", "series": ["Fluorite oxides, in a cell of 32 formula units, as a (001) film at +2% strain: the host changes", "ZrO2, in a cell of 32 formula units, as a (001) film: the strain changes", "ZrO2, in a cell of 32 formula units, as a film at +2% strain: the film's plane changes"], "method": "Plane-wave PAW DFT in our DFT code, at 0 K, in a neutral periodic cell of 32 formula units, Zr32O64, with a smooth cutoff centred at 570 eV (510 in HSE06). Structures were searched with the learned potential PET-MAD, and relaxed on the forces of r²SCAN+rVV10. The film is a bulk cell with no surfaces, whose plane is held at this strain from the same composition's stress-free polar phase (positive is tensile). It can stretch and shear out of that plane. The other phases are clamped to that plane, each in the lowest of the orientations that fit it best. One that wasn't found may last in an orientation that fits less well. Values in r²SCAN, PBEsol and LDA are each relaxed again in that functional, on its own lattice. Gaps are between the last filled and the first empty level on four k-points that include Γ, after a search for lower electronic states, and HSE06's are on the r²SCAN+rVV10 structures. Optical permittivities and Born charges are by perturbation theory, on k-points that our DFT code refines. The ions' harmonic response, the stiffness and the Berry phases are by finite differences on the k-point (¼, ¼, ¼).", "definitions": "Permittivities are relative and at fixed strain, stiffnesses are at fixed field, and piezoelectric constants are the proper ones. All are those of one domain, with no part from moving walls, hopping defects or a change of phase. Axes 1, 2 and 3 are x, y and z, which lie along or near each cell's a, b and c. In the polar phase a is the long axis, and c points along the polarisation as counted from the fluorite structure. The tetragonal phase has a cell like the fluorite's, and its fourfold axis is that of its largest shift, which is usually a. d33f is along the normal of the film, with the plane across it clamped. A mean is a third of the trace. Stiffnesses are the slopes of the stress in the strained state, and C13 is that of σ3. The effective polar frequency is that at which one vibration with all the Born charges' strength would give the ions' part of the permittivity. The shifts are means along axis 3, for a field or a strain along it, and linearity is tested only there. Coordinations are Hoppe's effective ones.", "known_errors": ["Mean errors of r²SCAN+rVV10 against measurements at room temperature, with marks that were set beforehand: monoclinic and polar fluorites' static permittivity, 17% on 4 values (mark 25%); bulk yttria-stabilised zirconia's static permittivity, 21% on 4 values (mark 20%) and 44% on 1 change with doping, which misses; doped tetragonal and cubic films' static permittivity, 41% on 6 values (mark 25%), which misses; yttria-stabilised zirconia's optical permittivity, 9% on 1 value (mark 10%).", "For HfO2 and its alloys alone, the sizes were off by these amounts: static permittivity −31 to +145% (8 values).", "For ZrO2 and its alloys alone, the sizes were off by these amounts: static permittivity −11 to +27% (6 values); optical permittivity +9% (1 value).", "Laboratories differ by up to about half on these permittivities. Stiffnesses, piezoelectric constants, strained films and uncompensated vacancies weren't checked against measurements.", "Against denser k-meshes, in one or two doped cells, the semilocal permittivities, stiffnesses and e33 moved by 0.2% at most, and the shears' e by under 2%, but the one k-point splits tetragonal HfO2's two equal principal values by up to 6%.", "In 16 polar cells VASP, along our DFT code's patterns of shifts, differed on average by 2.9% in the ions' part of ε33, 3.7% in e33 and 0.6% in C33.", "In 3 doped hafnias, the standard deviation between two or three quasi-random arrangements was 0 to 2% in the monoclinic phase's mean static permittivity, 1 to 5% in the polar one's, 18 to 39% in the tetragonal one's and 7 to 43% in e33.", "In 5 doped zirconias, the standard deviation between two or three quasi-random arrangements was 0 to 1% in the monoclinic phase's mean static permittivity, 1 to 10% in the polar one's, 2 to 7% in the tetragonal one's and 3 to 32% in e33."], "doubts": ["Some of these results are doubtful; see the notes after them."], "phases": {"polar orthorhombic (Pca2₁)": {"mean_static_permittivity": {"r²SCAN+rVV10": 27.5, "r²SCAN": 28.6, "PBEsol": 29.0, "LDA": 26.7}, "static_permittivity_normal_to_the_film": {"r²SCAN+rVV10": 28.6, "r²SCAN": 29.8, "PBEsol": 29.5, "LDA": 27.0}, "static_permittivity_11_22_33": {"r²SCAN+rVV10": [22.4, 31.4, 28.6], "r²SCAN": [22.6, 33.3, 29.8], "PBEsol": [23.9, 33.7, 29.5], "LDA": [22.7, 30.3, 27.0]}, "mean_optical_permittivity": {"r²SCAN+rVV10": 5.06, "r²SCAN": 5.03, "PBEsol": 5.52, "LDA": 5.51}, "e33_C_per_m2": {"r²SCAN+rVV10": -2.28, "r²SCAN": -2.16, "PBEsol": -2.19, "LDA": -2.35}, "e31_C_per_m2": {"r²SCAN+rVV10": -2.99, "r²SCAN": -3.41, "PBEsol": -2.85, "LDA": -2.21}, "e32_C_per_m2": {"r²SCAN+rVV10": -2.2, "r²SCAN": -2.26, "PBEsol": -2.11, "LDA": -1.93}, "e15_C_per_m2": {"r²SCAN+rVV10": -0.54, "r²SCAN": -0.63, "PBEsol": -0.56, "LDA": -0.44}, "e24_C_per_m2": {"r²SCAN+rVV10": 0.58, "r²SCAN": 0.55, "PBEsol": 0.62, "LDA": 0.63}, "d33f_pm_per_V": {"r²SCAN+rVV10": -6.64, "r²SCAN": -6.19, "PBEsol": -6.59, "LDA": -6.95}, "C11_C22_C33_GPa": {"r²SCAN+rVV10": [258, 363, 344], "r²SCAN": [218, 359, 349], "PBEsol": [256, 351, 332], "LDA": [315, 372, 338]}, "C23_C13_C12_GPa": {"r²SCAN+rVV10": [107, 70, 77], "r²SCAN": [107, 59, 60], "PBEsol": [107, 74, 80], "LDA": [114, 95, 108]}, "C44_C55_C66_GPa": {"r²SCAN+rVV10": [83, 71, 102], "r²SCAN": [81, 61, 94], "PBEsol": [78, 67, 98], "LDA": [84, 81, 111]}, "gap_eV": {"r²SCAN+rVV10": 4.4, "r²SCAN": 4.44, "PBEsol": 3.88, "LDA": 3.87, "HSE06": 5.52}, "lattice_constants_A": {"r²SCAN+rVV10": [5.376, 5.162, 5.025], "r²SCAN": [5.392, 5.173, 5.043], "PBEsol": [5.362, 5.152, 5.01], "LDA": [5.318, 5.117, 4.964]}, "what_explains_them_in_r²SCAN+rVV10": {"volume_per_cation_site_A3": 34.86, "density_g_per_cm3": 5.869, "by_element": {"Zr": {"coordination": 6.6, "bond_A": 2.158, "bader_charge_e": 2.69, "mean_born_charge_e": 5.37, "shift_against_O_pm_per_MV_per_cm": 0.99, "shift_against_O_pm_per_percent_of_strain": -1.53}, "O": {"coordination": 3.3, "bond_A": 2.158, "bader_charge_e": -1.35, "mean_born_charge_e": -2.69}}, "mean_stress_in_the_plane_GPa": 8.1, "anions'_mean_polar_shift_A": 0.263, "effective_polar_frequency_per_cm": 286, "ions'_part_of_the_permittivity_33": {"linear": 23.7, "between fields of ±1 MV/cm": 23.7}, "with_the_ions_clamped": {"e33_C_per_m2": 0.62, "C33_GPa": 407}, "ions'_part_of_e33_C_per_m2": {"linear": -2.9, "between strains of ±0.5%": -2.91}}}, "tetragonal (P4₂/nmc)": {"orientation": "It has its fourfold axis in the film's plane.", "mean_static_permittivity": {"r²SCAN+rVV10": 18.6, "r²SCAN": 18.8, "LDA": 18.2}, "static_permittivity_normal_to_the_film": {"r²SCAN+rVV10": 20.3, "r²SCAN": 20.7, "LDA": 19.7}, "static_permittivity's_principal_values": {"r²SCAN+rVV10": [14.6, 20.1, 21.0], "r²SCAN": [14.7, 20.4, 21.4], "LDA": [14.8, 19.5, 20.2]}, "mean_optical_permittivity": {"r²SCAN+rVV10": 4.82, "r²SCAN": 4.79, "LDA": 5.21}, "gap_eV": {"r²SCAN+rVV10": 4.58, "r²SCAN": 4.61, "LDA": 4.02, "HSE06": 5.72}, "lattice_constants_A": {"r²SCAN+rVV10": [5.376, 5.162, 5.138], "r²SCAN": [5.392, 5.173, 5.155], "LDA": [5.318, 5.117, 5.093]}, "share_of_Hf_and_Zr_with_eight_bonds_of_those_that_vacancies_allow": {"r²SCAN+rVV10": 0.0, "r²SCAN": 0.0, "LDA": 0.0}, "no_value": {"PBEsol": "It distorted past our own limits for counting it as that phase. It ended 0.42 Å rms from the pure tetragonal phase, with 16 atoms over 0.7 Å from its sites, and 29% of the way to the antipolar phase."}, "what_explains_them_in_r²SCAN+rVV10": {"angles_deg": [90.0, 98.8, 90.0], "volume_per_cation_site_A3": 35.23, "density_g_per_cm3": 5.808, "by_element": {"Zr": {"coordination": 6.5, "bond_A": 2.134, "bader_charge_e": 2.68, "mean_born_charge_e": 5.21, "shift_against_O_pm_per_MV_per_cm": 0.59}, "O": {"coordination": 3.3, "bond_A": 2.137, "bader_charge_e": -1.34, "mean_born_charge_e": -2.61}}, "mean_stress_in_the_plane_GPa": 0.4, "anions'_mean_tetragonal_shift_along_a_b_c_A": [0.4, 0.01, 0.0], "effective_polar_frequency_per_cm": 355, "ions'_part_of_the_permittivity_33": {"linear": 15.4, "between fields of ±1 MV/cm": 15.4}}}, "monoclinic (P2₁/c)": {"orientation": "It has its long axis (when stress-free) in the film's plane and its twofold axis in the film's plane.", "mean_static_permittivity": {"r²SCAN+rVV10": 19.5, "r²SCAN": 20.0, "PBEsol": 20.4, "LDA": 19.3}, "static_permittivity_normal_to_the_film": {"r²SCAN+rVV10": 22.2, "r²SCAN": 22.6, "PBEsol": 23.3, "LDA": 22.0}, "static_permittivity's_principal_values": {"r²SCAN+rVV10": [16.4, 20.0, 22.2], "r²SCAN": [16.8, 20.4, 22.7], "PBEsol": [17.2, 20.8, 23.3], "LDA": [16.2, 19.6, 22.0]}, "mean_optical_permittivity": {"r²SCAN+rVV10": 4.86, "r²SCAN": 4.84, "PBEsol": 5.28, "LDA": 5.27}, "gap_eV": {"r²SCAN+rVV10": 4.2, "r²SCAN": 4.23, "PBEsol": 3.65, "LDA": 3.63, "HSE06": 5.28}, "lattice_constants_A": {"r²SCAN+rVV10": [5.376, 5.162, 5.155], "r²SCAN": [5.392, 5.173, 5.167], "PBEsol": [5.362, 5.152, 5.147], "LDA": [5.318, 5.117, 5.109]}, "what_explains_them_in_r²SCAN+rVV10": {"angles_deg": [90.0, 99.6, 90.0], "volume_per_cation_site_A3": 35.27, "density_g_per_cm3": 5.802, "by_element": {"Zr": {"coordination": 6.7, "bond_A": 2.14, "bader_charge_e": 2.68, "mean_born_charge_e": 5.3, "shift_against_O_pm_per_MV_per_cm": 0.65}, "O": {"coordination": 3.4, "bond_A": 2.142, "bader_charge_e": -1.34, "mean_born_charge_e": -2.65}}, "mean_stress_in_the_plane_GPa": -0.1, "effective_polar_frequency_per_cm": 351, "ions'_part_of_the_permittivity_33": {"linear": 17.2, "between fields of ±1 MV/cm": 17.2}}}}, "changes": {"from": "ZrO2, as a (001) film at 0% biaxial strain", "the polar phase's static permittivity normal to the film": {"r²SCAN+rVV10": 1.9, "r²SCAN": 2.2, "PBEsol": 2.1, "LDA": 1.5, "methods_agree_on_the_sign": "yes"}, "the polar phase's e33, in C/m²": {"r²SCAN+rVV10": -0.62, "r²SCAN": -0.67, "PBEsol": -0.62, "LDA": -0.57, "methods_agree_on_the_sign": "yes"}, "the polar phase's d33 with its plane clamped, in pm/V": {"r²SCAN+rVV10": -2.22, "r²SCAN": -2.28, "PBEsol": -2.29, "LDA": -2.18, "methods_agree_on_the_sign": "yes"}, "the tetragonal phase's static permittivity normal to the film, with its fourfold axis in the film's plane": {"r²SCAN+rVV10": -49.4, "r²SCAN": -61.0, "LDA": -38.6, "methods_agree_on_the_sign": "yes"}}, "r²SCAN+rVV10_structure_of_the_polar_phase": {"cell_A": [[10.752, 0.0, 0.0], [0.0, 10.324, 0.0], [-0.003, -0.002, 10.05]], "fractional_positions": {"Zr": "0.9851 0.9926 0.0000; 0.9851 0.9926 0.5000; 0.0149 0.7574 0.7500; 0.0149 0.7574 0.2500; 0.9851 0.4926 0.0000; 0.9851 0.4926 0.5000; 0.0149 0.2574 0.7500; 0.0149 0.2574 0.2500; 0.7649 0.9927 0.7500; 0.7649 0.9927 0.2500; 0.7351 0.7574 0.0000; 0.7351 0.7574 0.5000; 0.7649 0.4927 0.7500; 0.7649 0.4927 0.2500; 0.7351 0.2574 0.0000; 0.7351 0.2574 0.5000; 0.4851 0.9926 0.0000; 0.4851 0.9926 0.5000; 0.5149 0.7574 0.7500; 0.5149 0.7574 0.2500; 0.4851 0.4926 0.0000; 0.4851 0.4926 0.5000; 0.5149 0.2574 0.7500; 0.5149 0.2574 0.2500; 0.2649 0.9927 0.7500; 0.2649 0.9927 0.2500; 0.2351 0.7574 0.0000; 0.2351 0.7574 0.5000; 0.2649 0.4927 0.7500; 0.2649 0.4927 0.2500; 0.2351 0.2574 0.0000; 0.2351 0.2574 0.5000", "O": "0.8611 0.8593 0.8750; 0.8889 0.8593 0.6250; 0.8611 0.8593 0.3750; 0.8889 0.8593 0.1250; 0.9323 0.5927 0.8227; 0.8178 0.5928 0.5727; 0.9323 0.5927 0.3227; 0.8178 0.5928 0.0727; 0.8611 0.3593 0.8750; 0.8889 0.3593 0.6250; 0.8611 0.3593 0.3750; 0.8889 0.3593 0.1250; 0.9323 0.0927 0.8227; 0.8178 0.0928 0.5727; 0.9323 0.0927 0.3227; 0.8178 0.0928 0.0727; 0.6111 0.8907 0.8750; 0.6389 0.8907 0.6250; 0.6111 0.8907 0.3750; 0.6389 0.8907 0.1250; 0.6823 0.6573 0.8226; 0.5677 0.6573 0.5727; 0.6823 0.6573 0.3226; 0.5677 0.6573 0.0727; 0.6111 0.3907 0.8750; 0.6389 0.3907 0.6250; 0.6111 0.3907 0.3750; 0.6389 0.3907 0.1250; 0.6823 0.1573 0.8226; 0.5677 0.1573 0.5727; 0.6823 0.1573 0.3226; 0.5677 0.1573 0.0727; 0.3611 0.8593 0.8750; 0.3889 0.8593 0.6250; 0.3611 0.8593 0.3750; 0.3889 0.8593 0.1250; 0.4323 0.5927 0.8227; 0.3178 0.5928 0.5727; 0.4323 0.5927 0.3227; 0.3178 0.5928 0.0727; 0.3611 0.3593 0.8750; 0.3889 0.3593 0.6250; 0.3611 0.3593 0.3750; 0.3889 0.3593 0.1250; 0.4323 0.0927 0.8227; 0.3178 0.0928 0.5727; 0.4323 0.0927 0.3227; 0.3178 0.0928 0.0727; 0.1111 0.8907 0.8750; 0.1389 0.8907 0.6250; 0.1111 0.8907 0.3750; 0.1389 0.8907 0.1250; 0.1823 0.6573 0.8226; 0.0677 0.6573 0.5727; 0.1823 0.6573 0.3226; 0.0677 0.6573 0.0727; 0.1111 0.3907 0.8750; 0.1389 0.3907 0.6250; 0.1111 0.3907 0.3750; 0.1389 0.3907 0.1250; 0.1823 0.1573 0.8226; 0.0677 0.1573 0.5727; 0.1823 0.1573 0.3226; 0.0677 0.1573 0.0727"}}, "notes_on_the_results": {"doubts": ["In every method the tetragonal cell has distorted with the cell's own period, and only 0% of the Hf and Zr that could have eight bonds keep them. That can halve its permittivity."]}, "run_times": ["one phase's search with PET-MAD, and its r²SCAN+rVV10 relaxations in our DFT code, 3 runs (96 atoms): 53 to 91 s each on 4 vCPUs (AMD EPYC).", "one phase's r²SCAN+rVV10 relaxations in our DFT code as a clamped film, with starts and steps from PET-MAD, 3 runs (96 atoms): 41 to 73 s each on 16 vCPUs (AMD EPYC).", "r²SCAN+rVV10 relaxations and responses to fields and strains, for 3 phases, in our DFT code (96 atoms): 3,571 s on 8 vCPUs (AMD EPYC).", "the phases relaxed again in r²SCAN, in our DFT code, with steps from PET-MAD (96 atoms): 220 s on 4 vCPUs (AMD EPYC).", "r²SCAN relaxations and responses to fields and strains, for 3 phases, in our DFT code (96 atoms): 1,969 s on 8 vCPUs (AMD EPYC).", "the phases relaxed again in PBEsol, in our DFT code, with steps from PET-MAD (96 atoms): 137 s on 4 vCPUs (AMD EPYC).", "PBEsol relaxations and responses to fields and strains, for 2 phases, in our DFT code (96 atoms): 1,382 s on 8 vCPUs (AMD EPYC).", "the phases relaxed again in LDA, in our DFT code, with steps from PET-MAD (96 atoms): 218 s on 4 vCPUs (AMD EPYC).", "LDA relaxations and responses to fields and strains, for 3 phases, in our DFT code (96 atoms): 1,466 s on 8 vCPUs (AMD EPYC).", "HSE06 single points in our DFT code, with a search for lower electronic states (96 atoms): 28 s on one H200."]}